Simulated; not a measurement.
{"formula": "Bi4Ge3O12", "space_group": "I-43d", "property": "relaxed structure and ground state", "method": {"name": "vdW-DF-cx", "program": "VASP 6.6.1", "in_general": "The crystal is relaxed with density functional theory in VASP, a plane-wave PAW code, using vdW-DF-cx, a nonlocal van der Waals functional, with spin. DFT starts from a learned potential's guess (PET-MAD or PET-OMat) where that lies near the starting structure, and from the starting structure too where the guess goes far. A few collinear magnetic orders are tried wherever a moment survives, and the relaxation keeps the starting symmetry unless such an order lowers it. All this is at 0 K, for perfectly ordered crystals, without zero-point energy, spin–orbit coupling or a Hubbard U. VASP gives the energies, forces and stresses, and our own optimiser moves the atoms and the cell, with the stress corrected for the finite cutoff.", "caveats": ["Spin–orbit coupling, which is left out, may narrow this gap. In our tests on 266 insulators with bismuth, pooled over methods from PBE and r²SCAN to hybrids and G₀W₀, it took 0.45 eV off the gap in the median, and up to 1.7."]}, "values": {"volume_Å3_per_atom": 15.18, "density_g_per_cm3": 7.17, "formation_energy_eV_per_atom": -1.549, "band_gap_eV": 3.63, "least_direct_gap_eV": 3.66, "magnetic_order": "none"}, "structure": {"cell": {"a": 10.488}, "sites": [["Bi", "16c", 0.0838, 0.0838, 0.0838], ["Ge", "12a", 0.375, 0, 0.25], ["O", "48e", 0.0401, 0.1254, 0.6761]], "relaxed_in": "vdW-DF-cx", "starting_structure": "a measured one from the Crystallography Open Database", "before_relaxation": {"space_group": "I-43d", "cell": {"a": 10.524}, "sites": [["Bi", "16c", 0.0875, 0.0875, 0.0875], ["Ge", "12a", 0.375, 0, 0.25], ["O", "48e", 0.0377, 0.1233, 0.6805]]}}, "measured": ["Measured at an unlisted temperature: a = 10.524 Å (Kristallografiya 35, 361, 1990; COD 1536787). The relaxed volume is 1.0% smaller. In the measured cell, the relaxed fractional coordinates put every atom within 0.07 Å of its measured place."], "notes_on_the_results": {"notes": ["Relaxed Bi₄Ge₃O₁₂: space group I-43d, 38 atoms in the primitive cell, 15.18 Å³ per atom, 7.17 g/cm³", "Neighbours: Bi has 6 O (3 at 2.21 and 3 at 2.56 Å). Ge has 4 O at 1.77 Å [GeO₄ tetrahedron, angles 105 to 120°]. O has 1 Ge at 1.77 Å and 2 Bi at 2.21 and 2.56 Å. The shortest Bi–Ge distance is 3.62 Å and Bi–Bi 3.90 Å.", "Formation energy: −1.549 eV per atom, from rhombohedral Bi (space group R-3m), Ge (space group Fd-3m) and O₂ molecules.", "Magnetism: no moments survive from a start with parallel spins.", "Band gap (vdW-DF-cx): 3.63 eV, indirect, from H to a point near k = (0.73, 0.07, 0). At their nearest, the two edges' k-points lie 0.16 Å⁻¹ apart. The least direct gap is 3.66 eV, at a point near k = (0.8, 0, 0). Spin–orbit coupling, which is left out, may narrow this gap. In our tests on 266 insulators with bismuth, pooled over methods from PBE and r²SCAN to hybrids and G₀W₀, it took 0.45 eV off the gap in the median, and up to 1.7. Here k is in the reciprocal axes of the conventional cell."]}, "run_times": {"this_calculation": ["The learned potential PET-MAD, first guess at the structure, which DFT may not use (38 atoms): 11 s on 4 vCPUs (AMD EPYC).", "VASP, vdW-DF-cx single point, 2 runs (38 atoms): 2.4 min (2×2×2 k-mesh, spin-polarised, light settings) and 3.9 min (32 k-points) on 32 vCPUs.", "The learned potential PET-OMat, finite-difference Hessian to precondition DFT's relaxation (38 atoms): 10 s on 4 vCPUs (AMD EPYC).", "VASP, vdW-DF-cx relaxation (38 atoms, 2×2×2 k-mesh, 3 steps): 6.3 min on 32 vCPUs (AMD EPYC).", "VASP, vdW-DF-cx single point with band energies (38 atoms, 3×3×3 k-mesh, bands at 34 k-points): 8.4 min on 32 vCPUs (AMD EPYC).", "Together these used 11 vCPU-hours."]}}